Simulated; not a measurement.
{"formula": "Ba2OsO6", "space_group": "Fm-3m", "property": "spin–orbit splittings at the band edges", "method": {"name": "r²SCAN with spin–orbit coupling", "program": "dft", "known_error": "In our tests on 11 semiconductors with no atom heavier than tellurium, r²SCAN's split-off energies were typically 5% under the measured ones (in Carrier and Wei, arXiv:cond-mat/0403409), while its gaps are usually too narrow, and its spin splittings have had only one test against measurement (Sakano et al., arXiv:1205.3005)."}, "notes": ["The bands, and so the gap, were made self-consistent with spin–orbit coupling, with no atom moved.", "The crystal has an inversion, which with time reversal keeps every level twofold, so no band's spins are split.", "The remaining notes are on the crystal's structure and ground state.", "The gap in r²SCAN is typically 20 to 30% too narrow, by our tests."], "caution": "Some of these results are doubtful; see the notes after them.", "values": {"r²SCAN_gap_without_the_coupling_eV": 1.38, "r²SCAN_gap_with_the_coupling_eV": 1.34, "valence_top_at": "Γ", "conduction_bottom_at": "X", "valence_spin_splitting_meV": 0, "valence_spin_splitting_coefficient_α_eV_Å": 0, "conduction_spin_splitting_meV": 0, "conduction_spin_splitting_coefficient_α_eV_Å": 0}, "structure": {"cell": {"a": 8.21}, "sites": [["Ba", "8c", 0.25, 0.25, 0.25], ["Os", "4a", 0, 0, 0], ["O", "24e", 0.225, 0, 0]], "relaxed_in": "r²SCAN", "starting_structure": "a calculated one, made by putting other elements into a structure from the Materials Project or the Crystallography Open Database and relaxing it with the learned potential PET-OMat"}, "ground_state": {"method": "r²SCAN", "program": "dft", "energy_above_hull_meV_per_atom": 42, "magnetic_order": "none"}, "notes_on_the_results": {"notes": ["Without the coupling, the valence edge at Γ is a threefold level. With it, the second pair of levels there lies under 1 meV lower than the first, and the third 18 meV lower. The closest fit to one threefold level has a split-off energy of 18 meV. That doesn't count as a value, since without the coupling another level lies 360 meV lower, and the coupling here may be strong enough to mingle the two.", "Without the coupling, the conduction edge isn't a threefold level that lies clear of the other bands, so it gets no split-off energy.", "The remaining notes are on the crystal's structure and ground state.", "The crystal lies 42 meV per atom above another structure of this formula, one from our own calculations in space group P-3m1."]}, "run_times": {"this_property": ["r²SCAN+SOC single point with band energies (9 atoms, 4×4×4 k-mesh, with a search for the band edges over many further k-points): 7 s on 16 vCPUs (Intel Xeon)."]}}